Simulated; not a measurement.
{"formula": "TiRhGa", "space_group": "P-62m", "property": "optical response and colour of a metal", "method": {"name": "r²SCAN", "program": "dft", "known_error": "In our tests on 21 metals, its reflectance near 633 nm missed the measured one by 4 percentage points in the median, but by 19 to 28 in copper, TiN and AuAl₂, and in an earlier test by 38 in VN."}, "notes": ["The spectrum is that of independent particles, without local fields or spin–orbit coupling. The free electrons' damping isn't calculated, but taken as 0.1 eV. The transitions between bands are smeared by 0.1 eV, and their lifetimes, which would smooth peaks and dips, are left out.", "A reflectance is a flat surface's at normal incidence, and the colour is that of its mirror reflection in daylight. They and ε are means over polarisations. The film is free-standing and has that mean ε, and the sunlight is AM1.5G. The sphere is far smaller than the wavelength, and a value for a range is a mean over photon energy.", "The lowest plasmon is taken as the first energy at which ε₁ rises through zero with an ε₂ under 2, or under 5 if that zero is sharp. The strongest peak of energy loss can lie far higher. Over 8 eV ε₁ often grazes zero, so the plasmon can be many eV wide, and another zero could have counted. Its energy hasn't been tested against measurement."], "structure": {"cell": {"a": 7.209, "c": 2.96}, "sites": [["Ti", "3f", 0.378, 0, 0], ["Rh", "1a", 0, 0, 0], ["Rh", "2d", "1/3", "2/3", 0.5], ["Ga", "3g", 0.71, 0, 0.5]], "relaxed_in": "r²SCAN", "starting_structure": "a calculated one from the Open Quantum Materials Database"}, "values": {"unscreened_plasma_energy_of_free_electrons_eV": 1.72, "polarisation_of_plasmon_and_onset": "none, as they are those of the mean ε", "lowest_plasmon_eV": 14.26, "interband_onset_eV": null, "reflectance_percent": {"450 nm": 51, "550 nm": 59, "633 nm": 55, "650 nm": 55}, "permittivity_at_633_nm": {"ε1": 13, "ε2": 29}, "interband_ε2": {"0.5 eV": 24, "0.75 eV": 36, "1 eV": 33, "1.25 eV": 29, "1.5 eV": 28, "2 eV": 30, "3 eV": 19, "5 eV": 10}, "colour_CIELAB": {"L*": 81, "a*": -5, "b*": 5, "C*": 7}, "sunlight_absorbed_by_an_opaque_piece_percent": 44, "daylight_through_a_10_nm_film_percent": 14, "width_of_hyperbolic_range_eV": 0.0, "absorption_of_a_small_sphere_in_water_um2_per_um3": {"400 to 700 nm": 11, "700 to 1350 nm": 3.1}, "mean_interband_ε2_from_800_to_2500_nm": 31}, "ground_state": {"method": "r²SCAN", "program": "dft", "energy_above_hull_meV_per_atom": 3, "magnetic_order": "none"}, "notes_on_the_results": {"notes": ["The free electrons' plasma energy is 1.72 eV (1.7 across c and 1.8 along c). The mean ε₁ first rises through zero at 0.21 eV, but with an ε₂ of 46 that is too damped to count as a plasmon. The lowest zero that is sharp, or has little loss, is the plasmon at 14.26 eV.", "Up to 8 eV, the mean ε₂ of the transitions between bands has local peaks of 36 at 0.8 eV, 32 at 2.2 eV, 19 at 4.2 eV and 6.7 at 6.5 eV. It is already over 1 at 0.3 eV, the lowest energy that is looked at, so no onset is given. A clear window, in which it stays under 1 just above the plasmon, is looked for only where the plasmon lies under 5 eV.", "At 633 nm, depending on the polarisation, it reflects 57% across c and 51% along c, a contrast of 7 points by the unrounded values.", "The absorption of a small sphere of it in water has no strong, clear peak between 0.5 and 5 eV, but rises to 48 μm² per μm³ by 5 eV. The sphere's plasmon needs ε₁ near −3.5 and a small ε₂.", "From 3.12 eV to 3.67 eV, ε₁ is negative for one polarisation and positive for another, and that is the widest of several such stretches. But to count as hyperbolic it has to be larger in size than ε₂ in both, and no such range is 0.05 eV wide. Within that stretch it comes nearest at 3.51 eV, where ε is 2.9 + 14i across c and −3.0 + 15i along c."]}, "run_times": {"this_property": ["r²SCAN single point with independent-particle optics (9 atoms, 540 k-points, 136 bands, k·p interpolation between the k-points): 1.7 min on 4 vCPUs (AMD EPYC)."]}}